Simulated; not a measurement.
{"formula": "Cu2FeSn3S8", "space_group": "R-3m", "property": "lattice thermal conductivity", "of": {"temperature_K": 600}, "method": {"name": "the phonons' Boltzmann equation with three-phonon, four-phonon and isotope scattering but none by electrons or spins, and wave-like tunnelling between branches, on forces from r²SCAN", "program": "The DFT code, phono3py 4.13 and FourPhonon 1.3, with our own scripts for the force constants", "known_error": "In our test of r²SCAN near 300 K on 7 crystals with such strongly damped phonons, it was typically a factor of 1.4 from the measured value, and mostly too low. None of those was a metal or a magnet, or held hydrogen."}, "notes": ["The crystal is taken as perfectly ordered, and any mixing of its elements on one kind of site, as in a solid solution, would usually lower the conductivity, and greatly if their masses differ widely.", "The conductivity is a mean over directions, for the perfect lattice as it is at 0 K, whether or not that survives to this temperature.", "The force constants were fitted to the forces in 46 randomly displaced supercells, without the long-range forces of Born charges, which need a gap.", "In r²SCAN the crystal has no gap, or one of under 0.1 eV. Heat that electrons carry, which is most of a good metal's, is left out, and so is their scattering of phonons. In our test, InAs, InSb and black phosphorus, whose calculated gaps are under 0.1 eV, came within 13% of their measured conductivities. Cu, TiC and θ-TaN came within 15% of the lattice's part in published calculations that have that scattering, but W was 4 times as high. Al was about 2 to 3.5 times as high as published even without it. TiN, HfN, TaC and NbC, which were checked for their high values, were 4 to 9 times as high as published lattice parts.", "The strongest bonds set the cubic forces' share, which says little of a loosely held atom.", "The carriers' medians are weighted by the heat that each mode carries, and that of the free path needn't be the product of the other two. These medians follow whichever modes still carry the heat, so more scattering can raise them.", "Branches are counted from the lowest at each wavevector.", "The phonons' mesh has 729 wavevectors, and a listed mode's share of the heat is that of all its equivalent wavevectors together. The modes nearest Γ also stand for the longer waves that the mesh misses, so their shares, and those of the lowest frequencies, depend on the mesh. The four-phonon rates are sampled at random, so the lifetime and share of a mode that is scattered mostly that way can be far off.", "Tunnelling between branches is in the conductivity, and is left out of the shares of the heat and of the medians.", "An element's sites are numbered in the order in which the structure lists them.", "The heat capacity and the diffusivity too are the vibrations' alone.", "The supercells' electrons are smeared by 0.2 eV, which weakens any anomaly that comes from the Fermi surface.", "Wavevectors q are in the reciprocal axes of the conventional cell.", "The values leave out spin–orbit coupling.", "The remaining notes are on the crystal's structure and ground state.", "A non-collinear magnetic order, of which none was calculated, may be lower.", "r²SCAN can give a metal moments that are too large, or that the real one lacks, and can choose the wrong order."], "caution": "Some of these results are doubtful; see the notes after them.", "values": {"conductivity_W_per_m_K": 1.7, "conductivity_by_axis_W_per_m_K": {"a": 2.0, "b": 2.0, "c": 1.2}, "isotopically_pure_conductivity_W_per_m_K": 1.7, "conductivity_in_100_nm_grains_W_per_m_K": 1.3, "conductivity_by_axis_within_one_100_nm_grain_W_per_m_K": {"a": 1.4, "b": 1.4, "c": 0.93}, "frequency_below_which_heat_is_carried_in_100_nm_grains_cm-1": {"50%": 46, "90%": 135}, "percent_of_heat_by_the_lowest_three_branches_in_100_nm_grains": 75, "lattice_thermal_diffusivity_mm2_per_s": 0.85, "isochoric_heat_capacity_MJ_per_m3_K": 2.03, "heat_carriers": {"median_free_path_nm": 28, "median_speed_km_per_s": 2.6, "median_lifetime_ps": 9.5, "percent_of_heat_capacity_that_carries_half_the_heat": 0.39}, "frequency_below_which_heat_is_carried_cm-1": {"50%": 37, "90%": 112}, "percent_of_heat_by_frequency_cm-1": {"0 to 20": 17, "20 to 40": 37, "40 to 60": 24, "60 to 80": 7, "80 to 100": 2, "100 to 120": 4, "120 to 140": 3, "140 to 160": 1, "160 to 180": 0, "over 180": 5}, "percent_of_heat_by_branch": {"1": 28, "2": 31, "3": 24, "4": 1, "5": 1, "6": 1, "7 to 42": 15}, "modes_that_carry_the_most_heat": [{"branch": 3, "at": "q = (1/9, 0, 0)", "equivalent_wavevectors": 6, "frequency_cm-1": 32, "speed_km_per_s": 5.4, "lifetime_ps": 29, "percent_of_heat": 11.9}, {"branch": 2, "at": "q = (1/9, 0, 0)", "equivalent_wavevectors": 6, "frequency_cm-1": 17, "speed_km_per_s": 2.9, "lifetime_ps": 63, "percent_of_heat": 7.2}, {"branch": 1, "at": "q = (1/9, 0, 0)", "equivalent_wavevectors": 6, "frequency_cm-1": 14, "speed_km_per_s": 2.4, "lifetime_ps": 51, "percent_of_heat": 4.3}, {"branch": 1, "at": "q = (0, 1/9, 1/3)", "equivalent_wavevectors": 6, "frequency_cm-1": 23, "speed_km_per_s": 2.8, "lifetime_ps": 32, "percent_of_heat": 3.3}, {"branch": 3, "at": "q = (1/9, 1/9, 0)", "equivalent_wavevectors": 6, "frequency_cm-1": 53, "speed_km_per_s": 4.9, "lifetime_ps": 10, "percent_of_heat": 2.8}, {"branch": 1, "at": "q = (1/9, 0, 1/3)", "equivalent_wavevectors": 6, "frequency_cm-1": 20, "speed_km_per_s": 2.4, "lifetime_ps": 35, "percent_of_heat": 2.8}, {"branch": 3, "at": "q = (1/9, 0, 1/3)", "equivalent_wavevectors": 6, "frequency_cm-1": 42, "speed_km_per_s": 4.7, "lifetime_ps": 7.5, "percent_of_heat": 2.3}, {"branch": 3, "at": "q = (0, 1/9, 1/3)", "equivalent_wavevectors": 6, "frequency_cm-1": 40, "speed_km_per_s": 4.4, "lifetime_ps": 7.3, "percent_of_heat": 1.9}], "heat_capacity_weighted_anharmonic_linewidth_percent_of_frequency": 7.6, "cubic_forces_at_classical_thermal_displacements_percent_of_harmonic": 27, "four_phonon_percent_of_heat_carrying_phonons_scattering": 19, "tunnelling_percent_of_conductivity": 16}, "structure": {"cell": {"a": 7.367, "c": 17.865}, "sites": [["Cu", "6c", 0, 0, 0.3855], ["Fe", "3a", 0, 0, 0], ["Sn", "9d", 0.5, 0, 0.5], ["S", "6c", 0, 0, 0.2515], ["S", "18h", 0.1584, 0.8416, 0.0823]], "relaxed_in": "r²SCAN", "starting_structure": "a calculated one from the Materials Project"}, "ground_state": {"method": "r²SCAN", "program": "dft", "energy_above_hull_meV_per_atom": 6, "magnetic_order": "antiferromagnetic"}, "notes_on_the_results": {"notes": ["The forces are those of the antiferromagnetic state that was calculated, at 0 K. Its spins then have less symmetry than the crystal, so the fit averages the force constants over their domains, and misses the harmonic forces by 3.5%. Heat that the spins carry is left out, and so is their scattering of phonons. That scattering would lower the lattice's part, above all where the spins are disordered.", "The conductivity would be 25% higher without four-phonon scattering, and unchanged in the relaxation-time approximation.", "Our own correction for the longest sound waves, which phono3py's mesh samples poorly, gives 14% of the conductivity.", "The grains' walls are taken to scatter every phonon. The conductivity in grains includes 0.27 W/(m K) of tunnelling, which was calculated again with the walls' scattering added to the modes' widths. The values by axis within one grain include tunnelling.", "Tunnelling isn't calculated again for the mean values without four-phonon scattering and with one isotope of each element, but is held at 0.27 W/(m K).", "By the fitted force constants, the lowest optical mode at Γ is 67 cm⁻¹, moving the atoms mostly perpendicular to c, with 86% of its kinetic energy on Sn and 14% on S (14% on S2); and the lowest mode of the waves that double the cell, at q = (0, 0, 3/2), is 43 cm⁻¹, moving the atoms mostly perpendicular to c, with 65% of its kinetic energy on Sn and 26% on S (17% on S2). A mode can be low because its atoms are heavy, so these shares needn't show which atom is held most loosely.", "At 600 K its phonons are strongly damped. Heat then also shifts their frequencies, which is left out, and can change the value by a third or more.", "The fitted force constants give no imaginary phonon.", "Its harmonic spectrum, by frozen waves, isn't settled, since shifts of the atoms by about 0.003 Å changed the energy or the moments by more than harmonic forces allow. So its stability isn't known, and the same may have spoilt the numbers here.", "The remaining notes are on the crystal's structure and ground state.", "In its magnetic order, a distortion shifts atoms by up to 0.02 Å, which is averaged out in the structure that is given.", "The ground state's bands, in r²SCAN, touch or overlap only slightly, and that functional can close a real gap.", "Spin–orbit coupling takes the ground state's density of states at the Fermi level from 0.04 to 0.14 per eV per atom."]}, "run_times": {"this_property": ["Drawing of randomly displaced supercells: 2 s on 4 vCPUs (AMD EPYC).", "r²SCAN single point, 48 runs (spin-polarised): from 3.1 min (84 atoms, 2×2×2 k-mesh) to 33 min (140 atoms, 8 k-points) on 16 vCPUs (AMD EPYC), summing to 8.8 h.", "r²SCAN single point, 2 runs (140 atoms, 18 k-points, spin-polarised): 14 to 18 min each on 32 vCPUs (AMD EPYC).", "phono3py and FourPhonon, phonon Boltzmann transport with three-phonon scattering and randomly sampled four-phonon processes, after a fit of force constants to given forces (14 atoms, 729 three-phonon q-points): 5.1 min on 16 vCPUs (AMD EPYC).", "Together these used 159 vCPU-hours."]}}